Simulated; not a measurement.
{"formula": "Ti3Mo2Zn", "space_group": "Cmmm", "property": "Bader charges", "method": {"name": "r²SCAN, with Bader's analysis of the density", "program": "our DFT code", "known_error": "In our tests on over 100 crystals, our DFT code's and VASP's mean charges of an element differed by 0.01 e in the median, and by about 0.3 e at most, in perchlorates, where our DFT code's match a calculation with all the electrons."}, "notes": ["A Bader charge is not an oxidation state: in a salt it's usually smaller, and in an alloy it also counts how the atoms share the space.", "Our own script averages the atoms' charges, and gives any maximum of the density on a bond between two like atoms of a non-metal or metalloid to those atoms.", "Electrons between the atoms, as in an electride, count as an atom's unless the density has a maximum there."], "values": {"mean_charges_e": {"Ti": 1.11, "Mo": -1.17, "Zn": -0.98}, "mean_basin_volumes_Å3": {"Ti": 10.8, "Mo": 21.3, "Zn": 18.3}}, "structure": {"cell": {"a": 4.452, "b": 12.963, "c": 3.239}, "sites": [["Ti", "2a", 0, 0, 0], ["Ti", "4i", 0, 0.3254, 0], ["Mo", "4j", 0, 0.1618, 0.5], ["Zn", "2c", 0.5, 0, 0.5]], "relaxed_in": "r²SCAN", "starting_structure": "a calculated one from the Alexandria database"}, "ground_state": {"method": "r²SCAN", "program": "our DFT code", "energy_above_hull_meV_per_atom": 23, "magnetic_order": "none"}, "run_times": {"this_property": ["Our DFT code, r²SCAN single point with Bader charges (6 atoms, 972 k-points): 23 s on 4 vCPUs (AMD EPYC)."]}}